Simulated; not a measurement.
{"formula": "Ta0.25Mn0.75B2", "space_group": "P6/mmm", "property": "random alloy", "of": {"alloy": "Ta1-xMnxB2", "x": 0.75}, "method": {"name": "r²SCAN on a special quasirandom cell of 60 atoms, at 0 K and without the entropy of mixing", "program": "The DFT code, and icet 4.0 for the arrangement", "known_error": "We have no test on such alloys, and in our tests on eight alloys of two metals, the mixing energy missed the measured or fitted one by 17 meV per atom on average, and by 48 in Cu–Au."}, "notes": ["In our tests on metals, r²SCAN made strong magnets' moments 14% too large on average, and gave moments to many that have no magnetic order, which can also shift a mixing energy.", "The distances are means over each shared site's 12 nearest atoms."], "structure": {"cell": {"a": 3.022, "c": 3.187}, "sites": [[{"Ta": 0.25, "Mn": 0.75}, "1a", 0, 0, 0], ["B", "2d", "1/3", "2/3", 0.5]], "relaxed_in": "r²SCAN", "starting_structure": "one between the relaxed TaB2 and MnB2, both begun in the structure of TaB2, which is a measured one from the Crystallography Open Database"}, "values": {"mixing_energy_meV_per_atom": 28.2, "interaction_parameter_eV_per_shared_site": 0.452, "formation_energy_eV_per_atom": -0.393, "net_spin_moment_μB_per_atom": null, "mean_sizes_of_spin_moments_in_atomic_spheres_μB": {"Mn": 3.07}, "density_g_per_cm3": 7.12, "volume_Å3_per_atom": 8.4, "volume_above_vegards_law_percent": 2.8, "mean_nearest_neighbour_distances_Å": {"Ta–B": 2.39, "Mn–B": 2.35}}, "ground_state": {"method": "r²SCAN", "program": "dft", "energy_above_hull_meV_per_atom": 59}, "notes_on_the_results": {"notes": ["Among measured and predicted phases the hull is of MnB4 (Pnnm), MnB (Pnma) and Ta5B12 (R-3m), and lies 31 meV per atom below the end members in this structure, from which the mixing energy is taken.", "The mixing energy takes the end members on the cell's own k-points, and would be 28.3 meV per atom with them on their usual meshes. In our tests on small cells of metals, the k-points left errors of up to 4 meV per atom in the mixing energy.", "The cell's spins were started in the antiferromagnetic order that was found for MnB2. No other start was tried, so a lower state may exist, and a real alloy's spins may be disordered. The mixing energy is taken from each end member's own lowest state, which for TaB2 has no moments.", "The cell's net moment of 0.04 μB per atom doesn't count as a value, since it depends on how this one arrangement shares the atoms between the two directions of spin.", "The structure is the supercell's average, in TaB2's symmetry, and the atoms lie up to 0.13 Å from its sites. A learned potential took the relaxation's first steps, and DFT finished it.", "The formation energy is relative to antiferromagnetic δ-Mn (lower in r²SCAN than its usual form), bcc Ta and α-rhombohedral B."]}, "run_times": {"this_property": ["r²SCAN single point, 4 runs (3 atoms): from 3 s (448 k-points, spin-polarised) to 4 s (1,584 k-points, spin-polarised, light settings) on 4 vCPUs (Intel Xeon 6975P-C), summing to 13 s.", "r²SCAN relaxation (3 atoms, 1,584 k-points, 5 steps): 4 s on 4 vCPUs (Intel Xeon 6975P-C).", "r²SCAN relaxation (3 atoms, 8,820 k-points, 6 steps): 3 s on one H100 GPU.", "r²SCAN single point with band energies (3 atoms, 2,028 k-points, bands at 540 k-points): 5 s on 4 vCPUs (Intel Xeon 6975P-C).", "r²SCAN single point with density of states (3 atoms, 6,137 k-points): 4 s on 4 vCPUs (AMD EPYC 9R05).", "r²SCAN+SOC single point with density of states (3 atoms, 6,137 k-points): 3 s on one H100 GPU.", "The learned potential PET-OMat, first guess at the structure, which DFT may not use (3 atoms): 10 s on 4 vCPUs (AMD EPYC).", "r²SCAN single point, 13 runs: from 4 s (3 atoms, 12×12×12 k-mesh, light settings) to 30 s (3 atoms, 4,200 k-points) on 4 vCPUs (AMD EPYC), summing to 2.0 min.", "r²SCAN single point, 2 runs (spin-polarised): 24 s (6 atoms, 2,100 k-points) and 3.6 min (60 atoms, 210 k-points) on 16 vCPUs (AMD EPYC).", "r²SCAN relaxation, 4 runs (spin-polarised): from 6 s (3 atoms, 9×9×9 k-mesh, 5 steps) to 11 s (3 atoms, 1,911 k-points, 9 steps) on 4 vCPUs (AMD EPYC), summing to 35 s.", "r²SCAN relaxation, 4 runs (spin-polarised): from 7 s (6 atoms, 800 k-points, 7 steps) to 3.7 min (60 atoms, 100 k-points, 5 steps) on 16 vCPUs (AMD EPYC), summing to 4.2 min.", "r²SCAN single point with band energies, 2 runs (6 atoms, 2,048 k-points, spin-polarised): 7 s (bands at 330 k-points) and 10 s (bands at 1,046 k-points) on 16 vCPUs (AMD EPYC).", "r²SCAN single point with band energies, 2 runs (6 atoms, 2,048 k-points, spin-polarised): 8 s (bands at 38 k-points) and 8 s (bands at 40 k-points) on 4 vCPUs (AMD EPYC).", "The learned potential PET-OMat, relaxations of the shaken end members, with the choice of their supercell (60 atoms): 27 s on 4 vCPUs (AMD EPYC).", "icet and the learned potential PET-OMat, search for a special quasirandom structure, and its relaxation to start DFT from (60 atoms): 37 s on 4 vCPUs (AMD EPYC).", "Together these used 2.6 vCPU-hours and 6 s of an H100.", "Of these, the runs added for a random alloy's supercell (methods run: r²SCAN, a learned potential) used 2.6 vCPU-hours and 3 s of an H100.", "A calculation may also rest on runs that weren't added for it.", "Its runs, timed or not, include those on its pure end members."]}}